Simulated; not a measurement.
{"title": "Dissociative adsorption, on bare Ta(110): ZnEt₂ dissociates at its bond to Et", "sort": "dissociative adsorption", "process": "Steps of this sort occur in chemical vapour and atomic layer deposition. These molecules and this surface are one of many combinations that were calculated for comparison, and need not be a working process.", "equation": "ZnEt₂ → ZnEt* + Et*", "notation": "A star marks what is bound to the surface. Et is ethyl.", "surface": "bare Ta(110)", "molecules": ["ZnEt₂, diethylzinc (DEZ)"], "series": [{"series": "on several surfaces: ZnEt₂ dissociates at its bond to Et", "what_changes": "the surface", "here": "bare Ta(110)"}, {"series": "on bare Ta(110): ZnEt₂ loses one Et after another, the first as it arrives from the gas", "what_changes": "the number of ligands already lost", "here": 0}], "method": {"slab": "The slab was cut from the bulk crystal, with 4 atomic layers. The lowest 2 are held at the bulk's places. The cell has r²SCAN+rVV10's own lattice constants. For this record DFT relaxed all but the 32 held atoms of the slab's 64 (Ta₆₄), in a periodic cell of 11.41 by 11.41 Å at 109° (1.23 nm²) that is 25 Å high.", "dft": "Plane-wave PAW DFT in our DFT code, with a cutoff of 510 eV (around which the plane waves fade out), a 3×3 mesh of k-points shifted from Γ by 0.5 and 0.5 of a step, Gaussian smearing of 0.2 eV and a dipole correction. Each gas is one molecule in a box, at the same cutoff. Structures were converged on r²SCAN+rVV10's own forces, to 0.03 eV/Å unless a doubt says otherwise, by our optimiser, in which a learned potential only chooses the next point. Each energy is then a single point with a search for lower electronic states, magnetic ones included. The values in rev-vdW-DF2 and RPBE are such single points on r²SCAN+rVV10's structures, and not those methods' own minima or saddles. RPBE has no dispersion term, so can put a state that dispersion binds, as it does a large adsorbed molecule, far too high.", "search": "Paths were searched with the potential PET-MAD (PET-MAD-S 1.6, learned from r²SCAN without spin), with D3(BJ) added. From 6 choices of reacting atoms it relaxed 288 poses with the bonds half made, tried to climb from 42 of them to saddles, and drove the bonds from 20 other starts, and found 20 paths, repeats included. The choices were of these sorts: over one Ta atom; with the molecule's Zn brought to a Ta atom bonded to ten Ta, and its C to a Ta atom bonded to ten Ta. A second learned potential made 182 further searches for saddles and relaxed 200 poses of the adsorbed gas. The path that is given began as the second potential's proposal. 2 of the lowest paths were then tried in DFT. The record gives one that runs downhill from the gas if there is one, and otherwise the lowest, preferring those without side reactions. Each saddle has a negative curvature in DFT, and was followed down on both sides. A lower path, or another reaction altogether, may exist. Any barrier between the gas and the path's start wasn't searched for in DFT.", "zero_point_terms": "They are harmonic, from the vibrations of 16 atoms at and around the reacting bonds, with all the others held. Each is for r²SCAN+rVV10's own states, and needn't suit a method whose value is between others.", "warnings": "The optimiser's points go through the program's interface for dynamics, which can warn of a trajectory's energy whenever the search jumps to an unrelated structure. A real change of electronic state at a given structure shows against its single point, and is then listed as a doubt."}, "known_errors": ["This sort of step missed our check against measurements. Against 10 barriers from the gas to the dissociation of H₂, CH₄ and NH₃ on elemental metals, derived from experiments, r²SCAN+rVV10 was off by 0.34 eV on average (55% of their mean size), and too low in 9. Of 24 differences over 0.3 eV between those cases, r²SCAN+rVV10 had the right sign in 24, and was off by 0.26 eV (35%) on average. Most of the references are for a rigid face, where ours relaxes. That of H₂ on Ru is on the way in from the gas, where ours is a later saddle. No precursor was checked.", "In 97 random steps of this kind, searched with one potential, a second search with twice the tries found a path more than 0.1 eV lower, or one with no barrier, in 16, where barriers averaged 0.9 eV. Three slower ones hadn't ended, and neither search can find a mechanism that wasn't among its routes.", "On our structures, mostly of non-metals, VASP's single points repeated 133 of r²SCAN+rVV10's barriers to 0.008 eV on average (1% of their mean size), and 159 reaction energies to 0.012 eV (1%). A finer k-mesh moved such values by under 0.01 eV on average (under 1%), and by 0.17 eV at most.", "Energies are electronic ones, extrapolated to no smearing, with no zero-point, thermal or entropy terms and no spin–orbit coupling. They hold for this slab and coverage, and the slab's size wasn't varied for this case."], "reacting_bonds": {"site_and_mechanism": "over one Ta atom", "bonds_to_break": ["Zn65–C67"], "pairs_that_the_search_drew_together": ["Zn65–Ta50", "C67–Ta50"]}, "outcome": "One saddle was found on the path.", "values": [{"quantity": "barrier", "definition": "The energy of the saddle less that of the path's start.", "eV": {"r²SCAN+rVV10": 0.01, "rev-vdW-DF2": 0.03, "RPBE": 0.07}, "agreement": "The slab's 2 methods with dispersion span 0.02 eV.", "zero_point_term_to_add_eV": {"r²SCAN+rVV10": -0.02}}, {"quantity": "saddle's energy from the gas", "definition": "The energy of the saddle less that of the reactants apart. It's negative where the saddle lies below the gas's level.", "eV": {"r²SCAN+rVV10": -2.02, "rev-vdW-DF2": -1.56, "RPBE": -0.49}, "agreement": "The slab's 2 methods with dispersion agree on the sign, and span 0.46 eV, or 23% of r²SCAN+rVV10's value. RPBE, without dispersion, has the same sign as r²SCAN+rVV10.", "zero_point_term_to_add_eV": {"r²SCAN+rVV10": -0.09}}, {"quantity": "reverse barrier", "definition": "The energy of the saddle less that of the path's end.", "eV": {"r²SCAN+rVV10": 1.12, "rev-vdW-DF2": 1.03, "RPBE": 1.05}, "agreement": "The slab's 2 methods with dispersion span 0.09 eV, or 8% of r²SCAN+rVV10's value.", "zero_point_term_to_add_eV": {"r²SCAN+rVV10": -0.03}}, {"quantity": "adsorption energy", "definition": "The energy of the path's start less that of the reactants apart. It's negative where the gas binds, before it reacts. Only places near the reacting sites were searched.", "eV": {"r²SCAN+rVV10": -2.03, "rev-vdW-DF2": -1.6, "RPBE": -0.56}, "agreement": "The slab's 2 methods with dispersion agree on the sign, and span 0.43 eV, or 21% of r²SCAN+rVV10's value. RPBE, without dispersion, has the same sign as r²SCAN+rVV10.", "zero_point_term_to_add_eV": {"r²SCAN+rVV10": -0.07}}, {"quantity": "reaction energy", "definition": "The energy of the path's end less that of the reactants apart. It's negative where the step releases energy. The product is the minimum in which this path ends, and may not be the lowest.", "eV": {"r²SCAN+rVV10": -3.13, "rev-vdW-DF2": -2.6, "RPBE": -1.53}, "agreement": "The slab's 2 methods with dispersion agree on the sign, and span 0.53 eV, or 17% of r²SCAN+rVV10's value. RPBE, without dispersion, has the same sign as r²SCAN+rVV10.", "zero_point_term_to_add_eV": {"r²SCAN+rVV10": -0.06}}, {"quantity": "reaction energy to the lowest product found", "definition": "The same equation's energy, to the lowest product of a separate search over sites and conformers, which a learned potential proposed and DFT relaxed. No path to that product was calculated. This case's series take this value. Its route or site, before it relaxed: over one Ta atom. In it Zn65 is bonded to C74, Ta54, Ta49 and Ta50; C67 is bonded to H71, H72, C66, Ta63, Ta51 and Ta62.", "eV": {"r²SCAN+rVV10": -3.24, "rev-vdW-DF2": -2.68, "RPBE": -1.58}, "agreement": "The slab's 2 methods with dispersion agree on the sign, and span 0.56 eV, or 17% of r²SCAN+rVV10's value. RPBE, without dispersion, has the same sign as r²SCAN+rVV10."}], "rate_constants": {"about": "log₁₀ of rates in s⁻¹ over one saddle at one site, by harmonic transition-state theory. Each takes its method's energies, and r²SCAN+rVV10's quantum vibrations of the atoms that the zero-point terms cover, with those under 50 cm⁻¹ raised to that. The spread is that of the methods with dispersion. It isn't the whole error, since tunnelling, other paths, anharmonic motion and the other atoms' entropy are left out. None is given where a barrier is too low for the theory, or from a molecule that the method binds by under 3kT. They haven't been checked against measurements, and aren't rates of growth or etching.", "tables": [{"of": "Backwards from the path's end over the saddle.", "rates": [{"celsius": 100, "log10_per_second": {"r²SCAN+rVV10": -1.9, "rev-vdW-DF2": -0.8, "RPBE": -0.9}, "spread_in_decades": 1.1}, {"celsius": 200, "log10_per_second": {"r²SCAN+rVV10": 1.3, "rev-vdW-DF2": 2.2, "RPBE": 2.1}, "spread_in_decades": 0.9}, {"celsius": 300, "log10_per_second": {"r²SCAN+rVV10": 3.4, "rev-vdW-DF2": 4.1, "RPBE": 4.0}, "spread_in_decades": 0.7}, {"celsius": 400, "log10_per_second": {"r²SCAN+rVV10": 4.9, "rev-vdW-DF2": 5.5, "RPBE": 5.4}, "spread_in_decades": 0.6}]}]}, "states": {"about": "All of these are r²SCAN+rVV10's, unless a key names another method. An atom's number is its place in the cell, and a bonded neighbour is any atom within about 1.3 times the sum of the covalent radii, which at a saddle can be a mere contact. Energies count from the surface before the step, with any arriving gas far away. An imaginary wavenumber is from DFT's curvature along a direction that the optimiser's model gave, so its size is a lower limit. Where a molecule has no bound empty level, its LUMO is a state of its box. A d band's centre is taken from 10 eV below the Fermi level to 5 eV above. The dipole is the whole cell's, and is positive where its positive end is on top.", "in_order": [{"state": "the surface before the step", "is": "a minimum", "bonded_neighbours_Å": {"Ta50": "10 Ta at 2.78 to 3.30"}, "bader_charges_e": {"Ta50": -0.13}, "work_function_eV": 4.98, "d_band_centres_from_the_fermi_level_eV": {"Ta50": 0.65}, "dipole_e_Å": 0.04}, {"state": "the arriving gas", "is": "a molecule of ZnC₄H₁₀", "lengths_Å": {"Zn65–C67": 1.93}, "bonded_neighbours_Å": {"Zn65": "C67 1.93, C74 1.93", "C67": "H72 1.10, H71 1.10, C66 1.53, Zn65 1.93"}, "bader_charges_e": {"Zn65": 0.78, "C67": -0.31}, "homo_lumo_gap_eV": {"r²SCAN+rVV10": 5.15}}, {"state": "the path's start", "is": "a minimum", "energy_eV": -2.03, "lengths_Å": {"Zn65–C67": 2.26, "Zn65–Ta50": 2.73, "C67–Ta50": 2.25}, "bonded_neighbours_Å": {"Ta50": "H72 2.13, C67 2.25, Zn65 2.73, 10 Ta at 2.84 to 3.45", "Zn65": "C74 1.97, C67 2.26, Ta50 2.73, Ta55 2.78, Ta54 2.91", "C67": "H71 1.10, H72 1.15, C66 1.52, Ta50 2.25, Zn65 2.26"}, "bader_charges_e": {"Ta50": 0.38, "Zn65": 0.28, "C67": -0.47, "sum over the atoms from the gas": -0.62}, "work_function_eV": 4.59, "dipole_e_Å": 0.3, "other_bonds_since_the_reactants": "Ta50–H72, Ta54–Zn65 and Ta55–Zn65 formed"}, {"state": "the saddle", "is": "a saddle", "energy_eV": -2.02, "lengths_Å": {"Zn65–C67": 2.4, "Zn65–Ta50": 2.75, "C67–Ta50": 2.27}, "imaginary_wavenumber_per_cm": 90, "bonded_neighbours_Å": {"Ta50": "C67 2.27, Zn65 2.75, 10 Ta at 2.82 to 3.49", "Zn65": "C74 1.97, C67 2.40, Ta50 2.75, Ta55 2.78, Ta54 2.92", "C67": "H71 1.10, H72 1.12, C66 1.52, Ta50 2.27, Zn65 2.40"}, "bader_charges_e": {"Ta50": 0.39, "Zn65": 0.26, "C67": -0.46, "sum over the atoms from the gas": -0.69}, "work_function_eV": 4.59, "dipole_e_Å": 0.3, "other_bonds_since_the_reactants": "Ta49–H69, Ta54–Zn65 and Ta55–Zn65 formed"}, {"state": "the path's end", "is": "a minimum", "energy_eV": -3.13, "lengths_Å": {"Zn65–C67": 3.75, "Zn65–Ta50": 2.87, "C67–Ta50": 2.49}, "bonded_neighbours_Å": {"Ta50": "H71 2.12, C67 2.49, 10 Ta at 2.83 to 3.32, Zn65 2.87", "Zn65": "C74 1.96, Ta55 2.81, Ta54 2.81, Ta50 2.87", "C67": "H72 1.12, H71 1.14, C66 1.53, Ta61 2.37, Ta62 2.40, Ta50 2.49"}, "bader_charges_e": {"Ta50": 0.23, "Zn65": 0.11, "C67": -0.57, "sum over the atoms from the gas": -0.93}, "work_function_eV": 4.49, "dipole_e_Å": 0.37, "other_bonds_since_the_reactants": "Ta50–H71, Ta54–Zn65, Ta55–Zn65, Ta61–C66, Ta61–C67, Ta61–H69, Ta62–C67 and Ta62–H72 formed"}]}, "structures": {"about": "Positions in Å of the reacting groups and the atoms that hold them, with the vacuum along +z. The slab is periodic in its plane, so two bonded atoms may be printed a cell apart. The minima and saddles are r²SCAN+rVV10's.", "the path's start": "Ta49 3.83 5.37 12.89; Ta50 2.89 8.12 13.21; Ta54 5.72 8.10 12.86; Ta55 4.75 10.77 12.88; Ta61 0.94 5.34 12.85; Ta62 -0.02 8.08 12.86; Zn65 4.41 9.25 15.18; C66 3.10 6.50 16.09; C67 2.69 7.81 15.43; H68 2.38 6.15 16.83; H69 3.21 5.67 15.36; H70 4.07 6.60 16.58; H71 2.41 8.54 16.19; H72 1.68 7.65 14.89; C73 6.58 10.35 16.85; C74 5.18 9.76 16.92; H75 6.60 11.26 16.25; H76 6.98 10.59 17.83; H77 7.29 9.65 16.38; H78 5.17 8.86 17.56; H79 4.48 10.47 17.38", "the saddle": "Ta49 3.83 5.34 12.96; Ta50 2.92 8.16 13.13; Ta54 5.73 8.10 12.86; Ta55 4.74 10.77 12.89; Ta61 0.91 5.32 12.85; Ta62 -0.02 8.09 12.86; Zn65 4.39 9.24 15.18; C66 3.13 6.22 15.74; C67 2.65 7.60 15.31; H68 2.64 5.84 16.65; H69 2.86 5.42 15.00; H70 4.21 6.18 15.90; H71 2.65 8.27 16.18; H72 1.56 7.55 15.06; C73 6.49 10.27 16.96; C74 5.12 9.60 16.98; H75 6.45 11.25 16.46; H76 6.88 10.44 17.97; H77 7.23 9.67 16.42; H78 5.17 8.64 17.51; H79 4.39 10.21 17.51", "the path's end": "Ta49 3.86 5.34 12.87; Ta50 2.86 8.05 12.99; Ta54 5.69 8.07 12.87; Ta55 4.73 10.72 12.88; Ta61 0.98 5.44 13.04; Ta62 -0.08 8.09 12.92; Zn65 4.42 9.10 15.16; C66 1.20 5.90 15.55; C67 1.26 7.14 14.67; H68 0.33 5.91 16.21; H69 1.10 4.88 15.02; H70 2.12 5.77 16.13; H71 2.22 7.68 14.97; H72 0.46 7.85 15.02; C73 5.93 9.84 17.52; C74 4.57 9.26 17.11; H75 6.08 10.83 17.11; H76 6.02 9.92 18.61; H77 6.76 9.21 17.17; H78 4.42 8.27 17.55; H79 3.75 9.89 17.46"}, "run_times": ["search for the step's paths with the learned potential PET-MAD and D3(BJ) (79 atoms): 4,499 s on 16 vCPUs (AMD EPYC).", "first guesses at the step's saddles with the learned potential PET-MAD and D3(BJ) (79 atoms): 283 s on 16 vCPUs (AMD EPYC).", "searches for saddles and their ends with a learned potential, and not DFT, 3 runs (79 atoms): 31 to 431 s each on one shared H100.", "turning groups about their bonds, with no energies: 2 s on 4 vCPUs (AMD EPYC).", "relaxations with a learned potential, and not DFT, 2 runs (79 atoms): 50 to 53 s each on one shared H100.", "checks of the proposed structures with the learned potential PET-MAD and D3(BJ), 2 runs (79 atoms): 19 to 157 s each on 8 vCPUs (AMD EPYC, Intel Xeon).", "r²SCAN+rVV10 relaxation in our DFT code, with the learned potential PET-MAD choosing the steps, 9 runs (64 to 79 atoms): 187 to 733 s each on 16 vCPUs (AMD EPYC).", "r²SCAN+rVV10 single point in our DFT code, with a search for lower electronic states, 12 runs (64 to 79 atoms): 1,110 to 5,745 s each on 16 vCPUs (AMD EPYC, Intel Xeon, Intel Xeon 6975P-C).", "r²SCAN+rVV10 relaxation of a molecule in our DFT code, with the learned potential PET-MAD choosing the steps (15 atoms): 26 s on 8 vCPUs (AMD EPYC).", "r²SCAN+rVV10 single point of a molecule in our DFT code, with a search for lower electronic states (15 atoms): 30 s on 8 vCPUs (AMD EPYC).", "r²SCAN+rVV10 search for saddles and their ends in our DFT code, with the learned potential PET-MAD choosing the steps (79 atoms): 28,696 s on 16 vCPUs (AMD EPYC).", "search for the lowest product with the learned potential PET-MAD and D3(BJ) (79 atoms): 412 s on 16 vCPUs (AMD EPYC).", "rev-vdW-DF2 single point in our DFT code, with a search for lower electronic states, 2 runs (64 to 79 atoms): 635 to 1,398 s each on 16 vCPUs (AMD EPYC, Intel Xeon).", "RPBE single point in our DFT code, with a search for lower electronic states, 2 runs (64 to 79 atoms): 1,397 to 1,653 s each on 16 vCPUs (Intel Xeon, Intel Xeon 6975P-C).", "rev-vdW-DF2 single point of a molecule in our DFT code, with a search for lower electronic states (15 atoms): 25 s on 8 vCPUs (Intel Xeon).", "RPBE single point of a molecule in our DFT code, with a search for lower electronic states (15 atoms): 13 s on 8 vCPUs (Intel Xeon).", "rev-vdW-DF2 single points on 3 structures in our DFT code, with a search for lower electronic states (79 atoms): 3,162 s on 16 vCPUs (Intel Xeon).", "RPBE single points on 3 structures in our DFT code, with a search for lower electronic states (79 atoms): 2,247 s on 16 vCPUs (Intel Xeon).", "r²SCAN+rVV10 force constants by finite differences in our DFT code, 4 runs (64 to 79 atoms): 456 to 19,553 s each on 16 vCPUs (AMD EPYC, Intel Xeon, Intel Xeon 6975P-C).", "r²SCAN+rVV10 force constants by finite differences in our DFT code (15 atoms): 472 s on 8 vCPUs (Intel Xeon)."]}